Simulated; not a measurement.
{"formula": "ZnCoFe4O8", "space_group": "F-43m", "property": "dielectric response", "method": {"name": "r²SCAN+U (U = 2.3 eV on Co and 2.5 eV on Fe) finite displacements for the vibrations and the Born charges, by forces and Berry phases, and HSE06 perturbation theory for the electronic permittivity, at 0 K, in its magnetic order", "program": "dft", "known_error": "In our tests of this method on magnetic insulators in which HSE06 gave a value, most of them with a U, the electronic permittivity was typically 5% from the measured one (12 crystals, whose mean errors reached 10%), and the static one typically 7% (15, many measured at room temperature, whose mean errors reached 21%)."}, "notes": ["Perturbation theory here doesn't take r²SCAN with spin, so the electronic permittivity is HSE06's, on the same structure.", "The indices and the reflectance, at normal incidence, hold well below the gap and above the vibrations, and the polarisability is by Clausius and Mossotti's relation.", "Tensors have x along a and y in the plane of a and b, and a Born tensor is that of the atom at its site's listed position, with a row for each direction of the field. An element's sites are numbered in the structure's order.", "The listed frequencies are harmonic, at Γ and transverse, with each degenerate set given once. Stability away from Γ wasn't calculated.", "The static permittivity is for a cell that keeps its shape, so it leaves out any part from a piezoelectric strain.", "The remaining notes are on the crystal's structure and ground state.", "In our tests on oxides, the gap in r²SCAN with a U missed measured ones by 0.5 eV on average, and was about as often too wide as too narrow.", "r²SCAN+U can choose the wrong magnetic order, or give one to a crystal that really has none."], "caution": "Some of these results are doubtful; see the notes after them.", "structure": {"cell": {"a": 8.453}, "sites": [["Zn", "4a", 0, 0, 0], ["Co", "4c", 0.25, 0.25, 0.25], ["Fe", "16e", 0.6248, 0.6248, 0.6248], ["O", "16e", 0.3848, 0.3848, 0.3848], ["O", "16e", 0.8652, 0.8652, 0.8652]], "relaxed_in": "r²SCAN+U (U = 2.3 eV on Co and 2.5 eV on Fe)", "starting_structure": "a calculated one from the Materials Project"}, "values": {"static_permittivity": 15.3, "electronic_permittivity": 4.9, "ionic_permittivity": 10.4, "refractive_index": 2.21, "principal_refractive_indices": [2.213, 2.213, 2.213], "birefringence": 0.0, "reflectance_below_the_gap": 0.143, "electronic_polarisability_Å3_per_formula_unit": 20.4, "static_permittivity_tensor": [[15.3, 0, 0], [0, 15.3, 0], [0, 0, 15.3]], "electronic_permittivity_tensor": [[4.9, 0, 0], [0, 4.9, 0], [0, 0, 4.9]], "born_charges_e": [{"site": "Zn", "mean": 2.38}, {"site": "Co", "mean": 2.4}, {"site": "Fe", "mean": 3.46, "tensor": [[3.46, 0.65, 0.65], [0.65, 3.46, 0.65], [0.65, 0.65, 3.46]]}, {"site": "O1", "mean": -2.32, "tensor": [[-2.32, -0.03, -0.03], [-0.03, -2.32, -0.03], [-0.03, -0.03, -2.32]]}, {"site": "O2", "mean": -2.33}], "infrared_active_frequencies_cm-1": [173, 189, 319, 358, 460, 527, 573], "permittivity_that_each_adds": [0.03, 0.0, 7.63, 2.04, 0.0, 0.73, 0.0], "other_optical_frequencies_cm-1": [126, 219, 333, 354, 370, 423, 481, 638, 663], "highest_polar_longitudinal_frequency_cm-1": 643}, "measured": ["Measured on ZnFe4CoO8 (alloy, Fd-3m): highest zone-centre phonon 683 cm⁻¹ (nanostructure, Raman)."], "ground_state": {"method": "r²SCAN+U", "program": "dft", "energy_above_hull_meV_per_atom": 6, "magnetic_order": "ferrimagnetic"}, "notes_on_the_results": {"notes": ["Of the 10.4 that the ions add to the mean permittivity, 7.63 comes from the vibration at 319 cm⁻¹ (kinetic energy 45% Fe and 42% O) and 2.04 from that at 358 cm⁻¹ (55% Fe and 37% O). The polar vibrations' mean frequency, weighted by what each adds and taken over inverse squares, is 333 cm⁻¹.", "The lowest optical vibration's kinetic energy is 92% Fe, and the highest one's 100% O.", "Where the gap without exact exchange is narrow or closed, as it is here, HSE06's electronic permittivity can be far off.", "For comparison, the crystal was relaxed again and calculated wholly in PBEsol, with a U of 3.32 eV on Co and 3.5 eV on Fe. Its volume there is 0.6% smaller. Its gap on the k-mesh is then 0.50 eV. That gives a mean electronic permittivity of 6.32 and a static one of 18.3, with the lowest vibration at 115 cm⁻¹. That relaxation, and any run in PBEsol with phonons or Berry phases, count in this record's times, but not in its values.", "The remaining notes are on the crystal's structure and ground state.", "Learned potentials relaxed some other structures of this formula and put them higher, and DFT didn't calculate them, so one may still be lower."]}, "run_times": {"this_property": ["r²SCAN+U finite-difference Γ-point phonons with their ground state (14 atoms, 5×5×5 k-mesh, spin-polarised): 1.7 min on 16 vCPUs (Intel Xeon).", "r²SCAN+U single point with Berry-phase polarisation, 9 runs (14 atoms, 5×5×5 k-mesh, spin-polarised): 24 to 59 s each on 4 vCPUs (Intel Xeon), summing to 5.5 min.", "HSE06 single point (14 atoms, 3×3×3 k-mesh, spin-polarised): 32 s on 16 vCPUs (Intel Xeon).", "HSE06 DFPT permittivity and Born charges with their ground state (14 atoms, 3×3×3 k-mesh, further k-points of its own for the field's response, spin-polarised): 1.9 min on 16 vCPUs (AMD EPYC).", "PBEsol+U single point, 6 runs (14 atoms, spin-polarised): from 7 s (4×4×4 k-mesh, light settings) to 24 s (8×8×8 k-mesh) on 4 vCPUs (AMD EPYC), summing to 68 s.", "PBEsol+U search for the lowest filling of the orbitals, 2 runs (14 atoms, 16 k-points, spin-polarised, light settings): 5 to 21 s each on 4 vCPUs (AMD EPYC).", "PBEsol+U relaxation (14 atoms, 5×5×5 k-mesh, spin-polarised, 5 steps): 19 s on 4 vCPUs (AMD EPYC).", "PBEsol+U single point with band energies, 2 runs (14 atoms, 7×7×7 k-mesh, spin-polarised): 19 s (bands at 2 k-points) and 28 s (bands at 47 k-points) on 4 vCPUs (AMD EPYC).", "PBEsol+U DFPT Γ-point phonons, permittivity and Born charges with their ground state (14 atoms, 6×6×6 k-mesh, further k-points of its own for the field's response, spin-polarised): 1.9 min on 16 vCPUs (Intel Xeon).", "Together these used 2.2 vCPU-hours."]}}